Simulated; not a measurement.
{"formula": "Tb2Se3", "space_group": "Pnma", "property": "electric field gradients and quadrupole couplings", "method": {"name": "r²SCAN", "program": "our DFT code", "known_error": "In our tests on 74 crystals, 83 quadrupole couplings of various elements lay typically 10% from the measured ones, and within 25% four times in five, though small ones can be far off."}, "notes": ["The gradients are for atoms at rest. Vzz is the tensor's principal value of largest size. A site's number counts its element's sites in the structure's order.", "The remaining notes are on the crystal's structure and ground state.", "A real form can lie above another if it is made at high pressure or temperature. DFT can also misrank two forms, as r²SCAN puts rutile above anatase, and hcp Co above bcc.", "Tb is calculated as trivalent, with its 4f electrons held in the core, so their moment and levels are left out. Its PAW file is pslibrary's, regenerated with an added f projector that was set by agreement with VASP."], "structure": {"cell": {"a": 11.151, "b": 4.032, "c": 11.003}, "sites": [["Tb", "4c", 0.0126, 0.25, 0.1871], ["Tb", "4c", 0.1931, 0.25, 0.5023], ["Se", "4c", 0.1188, 0.25, 0.944], ["Se", "4c", 0.2738, 0.25, 0.1953], ["Se", "4c", 0.4547, 0.25, 0.8739]], "relaxed_in": "r²SCAN", "starting_structure": "a calculated one from the Materials Project"}, "values": {"sites": {"Tb1": {"Vzz_1e21_V_per_m2": null}, "Tb2": {"Vzz_1e21_V_per_m2": null}, "Se1": {"Vzz_1e21_V_per_m2": -6.08, "asymmetry": 0.35, "Vzz_axis": "towards a neighbouring Tb"}, "Se2": {"Vzz_1e21_V_per_m2": 4.01, "asymmetry": 0.17, "Vzz_axis": "at 60° to its shortest bond (to Tb)"}, "Se3": {"Vzz_1e21_V_per_m2": -5.0, "asymmetry": 0.17, "Vzz_axis": "towards a neighbouring Tb"}}}, "ground_state": {"method": "r²SCAN", "program": "our DFT code", "energy_above_hull_meV_per_atom": 13, "magnetic_order_without_4f_moments": "none"}, "notes_on_the_results": {"notes": ["In 10²¹ V/m², Vzz comes out as +5.61 (asymmetry 0.41) at Tb1 and −5.52 (asymmetry 0.07) at Tb2. That isn't given as a value, since the 4f electrons are frozen as a round shell, which leaves out their own gradient.", "By Löwdin's projections, Se1's p orbital along the axis of Vzz holds 1.60 electrons, and the two across it 1.55 each on average; Se2's p orbital along the axis of Vzz holds 1.56 electrons, and the two across it 1.58 each on average; Se3's p orbital along the axis of Vzz holds 1.61 electrons, and the two across it 1.55 each on average. These counts move charge from anions to cations, so they compare only between sites with like neighbours, and to about 0.03 electron. In our tests an imbalance of under 0.2 electron followed the gradient poorly.", "The remaining notes are on the crystal's structure and ground state.", "The crystal lies 13 meV per atom above another structure of this formula, one built by analogy with a form of Y₂Se₃, in space group Fddd.", "At its size, the gap in r²SCAN is typically 20 to 40% too narrow, by our tests, and can be under half the real one."]}, "run_times": {"this_property": ["Our DFT code, r²SCAN single point with electric field gradients (20 atoms, 90 k-points): 39 s on 4 vCPUs (AMD EPYC).", "Our DFT code, r²SCAN single point (20 atoms, 90 k-points): 84 s on 4 vCPUs (AMD EPYC).", "Together these used 8.2 vCPU-minutes."]}}